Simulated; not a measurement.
{"material": "amorphous Ta₂O₅", "defect": "interstitial Fe", "method": "These results are calculated by density functional theory, in the hybrid HSE06 unless a key names another functional. The film is modelled by 6 periodic cells, with no surface, which were chosen from 8 for a low energy and a wide gap. First the learned potential PET-MAD-S 1.6 quenched them from the melt at about 70 K/ps, with springs to keep hot anions from pairing. r²SCAN then aged each by keeping whichever of over 100 local disturbances lowered it, and r²SCAN+rVV10 relaxed it to zero stress. Plain r²SCAN then relaxed its atoms once more. Each site is a random hollow of a cell. The film only relaxes about the defect, and isn't melted or annealed with it, so an impurity that was there during growth may be bonded otherwise. The search can move the defect by a bond or more, and to another place at each charge. Our plane-wave PAW DFT code relaxed each charge at fixed volume and spin, first in r²SCAN (500 eV) from distorted starts and from the neighbouring charges' structures, and then in HSE06 (450 eV) from the best of those, at Γ. Spin–orbit coupling and zero-point motion are left out. Charged cells have Kumagai and Oba's correction, and vertical levels that of Gake et al., both in our own code, with the film's dielectric constants from perturbation theory in r²SCAN, at Γ in one to three of its cells.", "known_error": "In our tests, mostly on vacancies, H and main-group guests in oxides and nitrides, a site's thermodynamic level in HSE06 moved by 0.05 eV in VASP at the same structures (root mean square), by 0.2 in a cell four times as large, and by 0.2 with 60% more starts, which moved a mean of six sites by 0.1. Most hardly moved, and a few by 1 eV or more. Those starts moved HSE06's vertical levels by 0.4 eV, and formation energies in both HSE06 and r²SCAN by 0.2, apart from two sites in Si₃N₄. Where we compared them, HSE06's gaps of such cells lay from about 1.5 eV under measured ones (SiO₂ and AlN) to about 1 over (Nb₂O₅), so whether a level near an edge is in a real film's gap isn't settled.", "check_against_measurements": "In HSE06, eleven vertical levels in amorphous oxides were 0.9 eV from measured absorption, photoemission and detrapping energies (root mean square), which misses our bar of 0.6, though an absorption also has the attraction that these leave out. The error in a change was 1.2 eV, against 2.1 for predicting none. HSE06's thermodynamic levels in two silicate glasses failed against redox potentials in melts: under 80% of pairs were in order, and changes were worse than predicting none. A melt compensates each charge and these cells don't, and the errors follow the defect's charge, by about 1 eV for each unit.", "definitions": "A level is the Fermi level at which two relaxed charges are equal in energy, whatever barrier lies between them. A vertical level keeps the atoms of its first charge, and has no attraction between electron and hole. Each method's edges are its own highest filled and lowest empty levels of the same cell with nothing added. They can be tail states, and they and the film's own traps can lie on the miscoordinated atoms that a fast quench leaves. U is the level at which a charge gains an electron less that at which it loses one. It is given only at sites where every carrier is on or beside the defect, and the spin on the Fe changes in both steps with no bond between anions made or broken, so its mean needn't be the difference of the mean levels. A carrier counts as spread if under about half of it lies in a sphere of 15 atoms' volume. So small a cell can't hold a shallow, hydrogen-like state. A state with no unpaired electron is spin-restricted. Each method has its own state of each charge, which is the lowest that it found, except that one with a spread carrier has to be 0.7 eV lower to count, and one with a carrier trapped elsewhere 0.5 eV. Charges that weren't tried can be lower, as the film itself can trap further carriers. A bond is any contact within 0.45 Å of the covalent radii's sum that no third atom bridges at over 80°. Formation energies have the Fermi level at the method's own valence edge, and exchange atoms with bcc Fe. They leave out what the glass itself gained, where undoing the defect shows a gain. If the Fe held all the change, its formal valence would be the charge. An atom's spin or share is that in its Voronoi cell.", "charges_tried": ["+4", "+3", "+2", "+1", "0"], "site": "4 of 6", "place_angstrom": [4.38, 3.04, 0.75], "the_host_cells_atoms_by_number_of_bonds_in_r2scan": {"O": {"2": 60, "3": 15}, "Ta": {"4": 1, "5": 14, "6": 14, "7": 1}}, "structure_before_relaxing_made_from_the_r2scan_host": {"lattice_angstrom": [[11.385, -0.149, 0.019], [-0.15, 11.592, -0.033], [0.018, -0.032, 11.585]], "positions_angstrom": {"O1": [10.08, 2.67, 7.03], "O2": [6.6, 0.81, 3.03], "O3": [1.36, 6.99, 7.25], "O4": [3.78, 0.42, 7.86], "O5": [0.48, 7.33, 9.8], "O6": [8.26, 4.22, 11.68], "O7": [0.49, 2.14, 9.58], "O8": [6.89, 9.37, 9.47], "O9": [7.6, 3.61, 7.08], "O10": [2.51, 10.36, 0.51], "O11": [4.69, 9.65, 7.81], "O12": [7.02, 8.35, 1.96], "O13": [11.04, 9.82, 5.12], "O14": [7.84, -1.3, 3.63], "O15": [6.18, 9.3, 5.57], "O16": [6.3, 3.47, 1.63], "O17": [4.39, 12.11, 4.33], "O18": [3.3, 6.65, 11.03], "O19": [7.62, 5.57, 5.23], "O20": [2.9, 8.93, 9.8], "O21": [3.16, 3.26, 3.51], "O22": [10.96, 4.2, 2.57], "O23": [5.86, 11.61, 6.14], "O24": [5.0, 9.76, 3.15], "O25": [5.49, 5.91, 6.39], "O26": [0.71, 3.21, 4.6], "O27": [2.99, 5.38, 8.45], "O28": [10.39, 6.23, 0.28], "O29": [1.05, 8.03, 0.74], "O30": [7.23, 1.32, 10.94], "O31": [9.91, 0.61, 10.91], "O32": [1.83, 5.92, 3.08], "O33": [3.13, 7.97, 2.15], "O34": [2.7, 1.44, 5.53], "O35": [10.83, 11.57, 8.2], "O36": [8.93, 3.02, 9.53], "O37": [5.44, 6.15, 1.56], "O38": [9.92, 4.56, 5.12], "O39": [10.57, 9.06, 7.38], "O40": [4.81, 8.71, 12.05], "O41": [4.74, -0.13, -0.85], "O42": [8.76, 2.34, 4.22], "O43": [1.4, 4.73, 10.34], "O44": [5.26, 4.44, 10.68], "O45": [5.44, 7.28, 4.06], "O46": [7.19, 8.03, 7.38], "O47": [10.53, 6.99, 5.65], "O48": [8.61, 5.39, 2.57], "O49": [8.7, 2.24, 1.59], "O50": [7.46, 10.57, 0.38], "O51": [10.63, 3.26, 0.09], "O52": [1.69, 3.47, 1.33], "O53": [5.51, 6.9, 9.08], "O54": [4.97, 2.94, 6.67], "O55": [10.93, 4.89, 8.23], "O56": [8.29, 5.77, 8.56], "O57": [1.56, 8.15, 4.63], "O58": [6.59, 11.63, 8.61], "O59": [1.82, 9.71, 7.11], "O60": [1.99, 11.42, 9.68], "O61": [3.05, 2.33, 10.8], "O62": [9.18, 7.98, 10.01], "O63": [1.12, 0.97, 0.16], "O64": [9.67, 8.7, 1.1], "O65": [7.14, 6.5, 11.04], "O66": [0.72, 9.73, 2.76], "O67": [3.63, 1.03, 1.75], "O68": [6.24, 3.42, 4.28], "O69": [1.26, 0.86, 3.19], "O70": [10.63, 0.6, 5.22], "O71": [8.32, 10.63, 6.8], "O72": [10.82, 6.96, 3.08], "O73": [11.19, 9.85, 10.6], "O74": [8.25, 7.74, 4.51], "O75": [9.77, 11.05, 2.4], "Ta76": [10.14, 10.75, 6.67], "Ta77": [4.39, 1.2, 6.33], "Ta78": [9.17, 4.08, 8.09], "Ta79": [6.02, 10.81, 4.24], "Ta80": [3.07, 0.58, 0.01], "Ta81": [1.41, 4.15, 3.03], "Ta82": [7.3, 2.46, 2.95], "Ta83": [11.18, 10.98, 3.55], "Ta84": [1.27, 3.03, 11.06], "Ta85": [6.26, 4.25, 5.96], "Ta86": [4.24, 5.78, 9.75], "Ta87": [8.92, 2.14, 11.29], "Ta88": [6.42, 4.98, 0.48], "Ta89": [9.8, 4.78, 1.17], "Ta90": [3.02, 1.44, 3.56], "Ta91": [6.43, 11.18, 10.41], "Ta92": [1.08, 5.91, 8.8], "Ta93": [5.16, 7.96, 2.25], "Ta94": [10.33, 2.7, 5.2], "Ta95": [8.29, 9.75, 1.81], "Ta96": [1.19, 7.81, 2.8], "Ta97": [0.49, 8.29, 6.22], "Ta98": [10.72, 8.1, 11.14], "Ta99": [2.96, 10.22, 8.42], "Ta100": [6.54, 9.98, 7.49], "Ta101": [7.51, 7.32, 9.38], "Ta102": [2.94, 8.55, 11.71], "Ta103": [0.22, 0.26, 10.04], "Ta104": [6.63, 7.31, 5.51], "Ta105": [9.4, 6.22, 4.26], "Fe106": [4.38, 3.04, 0.75]}}, "gap_in_hse06_ev": 5.05, "gap_in_r2scan_ev": 3.94, "levels": [{"charges": "+4/+3", "above_valence_edge_in_hse06_ev": 0.64, "below_conduction_edge_in_hse06_ev": 4.41, "above_valence_edge_in_r2scan_ev": 0.5}, {"charges": "+3/+2", "above_valence_edge_in_hse06_ev": 2.13, "below_conduction_edge_in_hse06_ev": 2.92, "above_valence_edge_in_r2scan_ev": 1.7}, {"charges": "+2/+1", "above_valence_edge_in_hse06_ev": 4.3, "below_conduction_edge_in_hse06_ev": 0.75, "above_valence_edge_in_r2scan_ev": 3.2}, {"charges": "+1/0", "above_valence_edge_in_hse06_ev": 5.05, "below_conduction_edge_in_hse06_ev": 0.0, "above_valence_edge_in_r2scan_ev": 4.03, "notes_on_hse06": ["Here it lies above the conduction edge, so charge 0 is at best metastable."]}], "vertical_levels": [{"from_charge": "+4", "to_charge": "+3", "above_valence_edge_in_hse06_ev": 2.32, "below_conduction_edge_in_hse06_ev": 2.73}, {"from_charge": "+3", "to_charge": "+2", "above_valence_edge_in_hse06_ev": 3.42, "below_conduction_edge_in_hse06_ev": 1.63}, {"from_charge": "+2", "to_charge": "+3", "above_valence_edge_in_hse06_ev": 0.61, "below_conduction_edge_in_hse06_ev": 4.44}, {"from_charge": "+1", "to_charge": "+2", "above_valence_edge_in_hse06_ev": 3.11, "below_conduction_edge_in_hse06_ev": 1.94}, {"from_charge": "0", "to_charge": "+1", "above_valence_edge_in_hse06_ev": 4.03, "below_conduction_edge_in_hse06_ev": 1.02}], "u_by_charge_in_hse06_ev": {"+3": 1.49, "+2": 2.16, "+1": 0.75}, "states_in_hse06": [{"charge": "+4", "unpaired_electrons": 4, "carriers": "on or beside the defect", "lowest_of_the_charges_tried_at_fermi_levels": "below 0.64 eV", "formation_energy_in_r2scan_ev": -7.04, "correction_included_in_hse06_ev": 1.52, "bonds_of_the_added_Fe": "O at 1.75, O at 1.77, O at 1.93, O at 1.93, O at 2.33 Å", "atoms_with_most_spin": [{"atom": "Fe106", "spin": 3.62}], "other_minima": [{"uncorrected_energy_over_this_in_hse06_ev": 0.1, "unpaired_electrons": 6, "carriers": "some trapped elsewhere in the film"}], "unpaired_electrons_tried_in_either_method": [0, 2, 4, 6], "starts": {"HSE06": 3, "r²SCAN": 25}, "largest_force_ev_per_angstrom": 0.02, "relaxed_positions_of_atoms_that_moved_over_0.15_angstrom": {"O1": [10.2, 2.78, 6.82], "O2": [6.34, 1.0, 3.24], "O3": [1.5, 7.08, 7.33], "O4": [3.93, 0.46, 8.06], "O6": [8.23, 4.06, 11.38], "O7": [0.69, 2.12, 9.52], "O9": [7.78, 3.65, 6.94], "O10": [2.55, 10.38, 0.69], "O14": [7.66, -1.14, 3.56], "O16": [5.94, 3.34, 1.44], "O17": [4.04, 12.24, 4.6], "O19": [7.84, 5.68, 5.27], "O22": [11.07, 4.12, 2.26], "O24": [4.85, 9.81, 3.23], "O25": [5.64, 5.95, 6.32], "O26": [0.79, 2.9, 4.25], "O30": [7.06, 1.22, 10.88], "O34": [2.67, 1.9, 6.14], "O36": [8.98, 2.77, 9.34], "O38": [10.14, 4.54, 4.76], "O39": [10.75, 9.17, 7.43], "O41": [4.64, -0.35, -1.04], "O44": [5.07, 4.38, 11.03], "O47": [10.63, 7.03, 5.92], "O48": [8.11, 5.09, 2.08], "O49": [8.52, 2.27, 1.5], "O51": [10.6, 3.2, -0.05], "O52": [2.17, 3.63, 1.11], "O53": [5.57, 6.7, 9.06], "O54": [5.24, 2.99, 6.7], "O59": [1.98, 9.81, 7.1], "O61": [3.27, 2.4, 10.74], "O66": [0.58, 9.59, 2.73], "O67": [4.06, 1.4, 1.2], "O68": [6.29, 3.72, 4.12], "O69": [1.47, 0.54, 3.32], "O74": [8.35, 7.87, 4.5], "Ta77": [4.51, 1.3, 6.55], "Ta79": [5.89, 10.9, 4.27], "Ta80": [2.99, 0.39, -0.1], "Ta81": [1.5, 4.14, 2.8], "Ta84": [1.08, 3.06, 11.03], "Ta85": [6.41, 4.34, 5.88], "Ta87": [8.68, 2.08, 11.16], "Ta88": [6.63, 5.16, 0.75], "Ta89": [9.71, 4.66, 1.03], "Ta90": [2.6, 1.68, 4.31], "Ta91": [6.36, 11.0, 10.38], "Ta94": [10.32, 2.68, 5.01], "Ta97": [0.73, 8.43, 6.33], "Ta99": [3.1, 10.25, 8.49], "Ta105": [9.64, 6.41, 4.55], "Fe106": [4.31, 2.97, 0.48]}}, {"charge": "+3", "unpaired_electrons": 5, "carriers": "on or beside the defect", "lowest_of_the_charges_tried_at_fermi_levels": "above 0.64 eV and below 2.13 eV", "formation_energy_in_r2scan_ev": -6.54, "correction_included_in_hse06_ev": 1.01, "bonds_of_the_added_Fe": "O at 1.95, O at 1.97, O at 1.98, O at 2.08, O at 2.15 Å", "atoms_with_most_spin": [{"atom": "Fe106", "spin": 4.28}, {"atom": "O67", "spin": 0.19, "from_the_added_atom_angstrom": 1.9, "bonds": "Fe at 1.95, Ta at 1.99, Ta at 2.22 Å"}, {"atom": "O61", "spin": 0.17, "from_the_added_atom_angstrom": 2.0, "bonds": "Fe at 1.98, Ta at 2.06, Ta at 2.09 Å"}, {"atom": "O16", "spin": 0.12, "from_the_added_atom_angstrom": 2.0, "bonds": "Fe at 1.97, Ta at 2.06, Ta at 2.11 Å"}], "other_minima": [{"uncorrected_energy_over_this_in_hse06_ev": 0.5, "unpaired_electrons": 3}], "unpaired_electrons_tried_in_either_method": [1, 3, 5], "starts": {"HSE06": 2, "r²SCAN": 20}, "largest_force_ev_per_angstrom": 0.026, "relaxed_positions_of_atoms_that_moved_over_0.15_angstrom": {"O1": [10.21, 2.77, 6.81], "O2": [6.52, 1.0, 3.22], "O3": [1.52, 7.11, 7.33], "O6": [8.21, 4.03, 11.29], "O7": [0.71, 2.07, 9.51], "O9": [7.78, 3.62, 6.97], "O10": [2.49, 10.31, 0.7], "O14": [7.74, -1.22, 3.55], "O16": [5.86, 3.3, 1.5], "O17": [4.21, 12.11, 4.42], "O19": [7.86, 5.64, 5.27], "O21": [3.22, 3.29, 3.22], "O22": [10.98, 4.22, 2.31], "O25": [5.66, 5.93, 6.34], "O26": [0.82, 2.89, 4.19], "O28": [10.19, 6.17, 0.25], "O30": [7.14, 1.21, 10.84], "O32": [1.77, 5.92, 3.32], "O34": [2.78, 1.83, 5.69], "O36": [9.1, 2.76, 9.32], "O38": [10.26, 4.57, 4.82], "O39": [10.71, 9.16, 7.43], "O42": [8.76, 2.47, 4.1], "O44": [5.21, 4.48, 10.88], "O47": [10.63, 7.03, 5.96], "O48": [8.05, 4.91, 2.04], "O49": [8.57, 2.27, 1.45], "O52": [2.01, 3.82, 1.17], "O54": [5.22, 2.95, 6.64], "O59": [1.92, 9.84, 7.14], "O61": [3.17, 2.36, 11.1], "O66": [0.56, 9.6, 2.74], "O67": [3.59, 1.2, 1.77], "O68": [6.3, 3.69, 4.14], "O69": [1.39, 0.54, 3.27], "O74": [8.36, 7.85, 4.53], "Ta80": [2.97, 0.41, 0.06], "Ta81": [1.36, 4.23, 2.89], "Ta82": [7.25, 2.6, 2.85], "Ta85": [6.43, 4.31, 5.89], "Ta87": [8.76, 2.06, 11.12], "Ta88": [6.57, 5.08, 0.6], "Ta89": [9.67, 4.62, 0.97], "Ta90": [2.85, 1.54, 3.83], "Ta91": [6.34, 11.03, 10.38], "Ta94": [10.38, 2.68, 5.0], "Ta97": [0.71, 8.45, 6.34], "Ta105": [9.67, 6.41, 4.58], "Fe106": [3.94, 3.03, 1.21]}}, {"charge": "+2", "unpaired_electrons": 4, "carriers": "on or beside the defect", "lowest_of_the_charges_tried_at_fermi_levels": "above 2.13 eV and below 4.30 eV", "formation_energy_in_r2scan_ev": -4.84, "correction_included_in_hse06_ev": 0.57, "bonds_of_the_added_Fe": "O at 1.95, O at 1.96, O at 2.12, O at 2.18 Å", "atoms_with_most_spin": [{"atom": "Fe106", "spin": 3.72}], "other_minima": [{"uncorrected_energy_over_this_in_hse06_ev": 0.24, "unpaired_electrons": 4}], "unpaired_electrons_tried_in_either_method": [0, 2, 4], "starts": {"HSE06": 3, "r²SCAN": 21}, "largest_force_ev_per_angstrom": 0.018, "relaxed_positions_of_atoms_that_moved_over_0.15_angstrom": {"O6": [8.23, 4.09, 11.36], "O9": [7.74, 3.66, 6.93], "O10": [2.5, 10.34, 0.67], "O16": [6.14, 3.37, 1.49], "O22": [10.83, 4.26, 2.46], "O26": [0.64, 3.05, 4.39], "O34": [2.77, 1.61, 5.52], "O36": [8.94, 2.82, 9.35], "O44": [5.23, 4.46, 10.94], "O47": [10.58, 7.0, 5.89], "O48": [8.15, 5.21, 2.03], "O54": [5.12, 2.95, 6.62], "O67": [3.66, 1.22, 1.66], "O68": [6.25, 3.52, 4.15], "O69": [1.37, 0.7, 3.2], "O74": [8.32, 7.84, 4.61], "Ta80": [2.96, 0.44, 0.01], "Ta87": [8.77, 2.11, 11.17], "Ta88": [6.68, 5.18, 0.71], "Ta89": [9.73, 4.67, 0.99], "Ta97": [0.67, 8.38, 6.31], "Ta105": [9.57, 6.38, 4.52], "Fe106": [4.45, 2.96, 0.6]}}, {"charge": "+1", "unpaired_electrons": 3, "carriers": "on or beside the defect", "lowest_of_the_charges_tried_at_fermi_levels": "above 4.30 eV", "formation_energy_in_r2scan_ev": -1.64, "correction_included_in_hse06_ev": 0.22, "bonds_of_the_added_Fe": "O at 1.95, O at 1.99, O at 2.18, O at 2.20 Å", "atoms_with_most_spin": [{"atom": "Fe106", "spin": 3.34}, {"atom": "Ta80", "spin": -0.34, "from_the_added_atom_angstrom": 2.7, "bonds": "O at 1.93, O at 1.99, O at 2.02, O at 2.05, O at 2.05, O at 2.12 Å"}], "other_minima": [{"uncorrected_energy_over_this_in_hse06_ev": 0.23, "unpaired_electrons": 3}, {"uncorrected_energy_over_this_in_hse06_ev": 0.34, "unpaired_electrons": 5, "carriers": "some trapped elsewhere in the film"}], "unpaired_electrons_tried_in_either_method": [1, 3, 5], "starts": {"HSE06": 3, "r²SCAN": 19}, "largest_force_ev_per_angstrom": 0.046, "relaxed_positions_of_atoms_that_moved_over_0.15_angstrom": {"O6": [8.2, 4.09, 11.37], "O9": [7.73, 3.66, 6.92], "O16": [6.13, 3.32, 1.46], "O21": [3.03, 3.33, 3.46], "O22": [10.77, 4.29, 2.52], "O26": [0.6, 3.08, 4.43], "O27": [3.01, 5.31, 8.6], "O36": [8.92, 2.83, 9.35], "O41": [4.68, -0.28, -1.02], "O44": [5.23, 4.44, 10.92], "O47": [10.6, 7.03, 5.9], "O48": [8.1, 5.17, 2.05], "O52": [1.52, 3.41, 1.32], "O54": [5.11, 2.95, 6.61], "O67": [3.63, 1.19, 1.72], "O68": [6.22, 3.52, 4.14], "O74": [8.33, 7.84, 4.62], "Ta81": [1.26, 4.14, 2.96], "Ta87": [8.76, 2.1, 11.17], "Ta88": [6.63, 5.13, 0.7], "Ta89": [9.7, 4.67, 1.02], "Ta91": [6.39, 11.04, 10.38], "Ta97": [0.7, 8.39, 6.33], "Ta105": [9.58, 6.38, 4.55], "Fe106": [4.56, 2.7, 0.41]}}, {"charge": "0", "unpaired_electrons": 2, "carriers": "on or beside the defect", "formation_energy_in_r2scan_ev": 2.39, "bonds_of_the_added_Fe": "O at 1.94, O at 2.02, O at 2.05 Å", "atoms_with_most_spin": [{"atom": "Fe106", "spin": 3.08}, {"atom": "Ta88", "spin": -0.66, "from_the_added_atom_angstrom": 2.5, "bonds": "O at 1.91, O at 2.00, O at 2.01, O at 2.02, O at 2.05 Å"}], "other_minima": [{"uncorrected_energy_over_this_in_hse06_ev": -0.27, "unpaired_electrons": 2, "carriers": "some trapped elsewhere in the film"}, {"uncorrected_energy_over_this_in_hse06_ev": -0.27, "unpaired_electrons": 4, "carriers": "some trapped elsewhere in the film"}], "unpaired_electrons_tried_in_either_method": [0, 2, 4], "starts": {"HSE06": 5, "r²SCAN": 24}, "largest_force_ev_per_angstrom": 0.029, "relaxed_positions_of_atoms_that_moved_over_0.15_angstrom": {"O16": [6.19, 3.31, 1.62], "O44": [5.2, 4.48, 10.46], "O53": [5.51, 7.03, 8.97], "O61": [3.16, 2.37, 10.96], "O65": [7.08, 6.46, 10.89], "Ta86": [4.26, 5.9, 9.64], "Fe106": [4.77, 3.11, 0.32]}}]}